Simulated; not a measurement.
{"formula": "MgZn5Ga2", "space_group": "Immm", "property": "relaxed structure and formation energy", "method": {"name": "r²SCAN", "program": "dft", "known_error": "On alloys and other crystals with few anions or none in our tests, it missed measured formation enthalpies by 0.05 eV per atom and volumes by 1.5% on average. Its competing phases and elements may have used any of our builds. Put on one zero, their energies agreed within 0.13 meV per atom in nine of ten, but about one magnetic run in fifty ended in another state."}, "notes": ["A learned potential took the relaxation's first steps, and DFT finished it. No distortion of lower symmetry was looked for, except any that an order of spins or orbitals brings, so the crystal may be unstable against one.", "The hull is built from a list of measured and predicted phases of these elements, in the same method. Most of those were relaxed by a learned potential and then loosely by DFT, which in a few left the potential's cell as it was.", "The states at the Fermi level are averaged over about 0.1 eV.", "A label such as Zn1 counts that element's sites, in the structure's order.", "The formation energy is relative to hcp Mg, hcp Zn and α-Ga.", "Our list of phases has no other structure of this formula, so none was compared."], "structure": {"cell": {"a": 3.824, "b": 7.313, "c": 9.558}, "sites": [["Mg", "2a", 0, 0, 0], ["Zn", "2d", 0.5, 0, 0.5], ["Zn", "8l", 0, 0.1863, 0.3634], ["Ga", "4j", 0.5, 0, 0.2326]], "relaxed_in": "r²SCAN", "before_relaxation": {"source": "a calculated one from the Alexandria database", "space_group": "Immm", "cell": {"a": 3.687, "b": 7.643, "c": 9.877}, "sites": [["Mg", "2a", 0, 0, 0], ["Zn", "2d", 0.5, 0, 0.5], ["Zn", "8l", 0, 0.1973, 0.3675], ["Ga", "4j", 0.5, 0, 0.234]]}}, "values": {"formation_energy_eV_per_atom": 0.013, "energy_above_hull_meV_per_atom": 80, "cohesive_energy_eV_per_atom": 1.83, "band_gap_eV": 0.0, "states_at_fermi_level_per_eV_per_atom": 0.26, "unenhanced_sommerfeld_coefficient_mJ_per_K2_per_mol_of_atoms": 0.62, "density_g_per_cm3": 6.1, "volume_Å3_per_atom": 16.7, "magnetic_order": "none", "dimensions_of_bonding": 3, "is_polar": false, "nearest_neighbours_Å": {"Zn–Ga": 2.47, "Mg–Ga": 2.93}, "neighbours": {"Mg": "4 Ga at 2.93 Å and 8 Zn at 3.26 Å", "Zn1": "2 Ga at 2.56 Å and 8 Zn at 2.69 Å", "Zn2": "3 Ga (1 at 2.47 and 2 at 2.66 Å), 6 Zn at 2.61 to 3.04 Å and 2 Mg at 3.26 Å", "Ga": "7 Zn (2 at 2.47, 1 at 2.56 and 4 at 2.66 Å) and 2 Mg at 2.93 Å"}, "shortest_distances_of_other_pairs_Å": {"Mg–Mg": 3.82, "Ga–Ga": 3.82}, "lowest_mixture_of_other_formulas": [{"formula": "Mg2Zn11", "space_group": "Pm-3", "share_of_atoms": 0.739, "formation_energy_eV_per_atom": -0.084, "structure_is_from": "the Materials Project"}, {"formula": "Ga", "share_of_atoms": 0.222}, {"formula": "Mg2Ga5", "space_group": "I4/mmm", "share_of_atoms": 0.04, "formation_energy_eV_per_atom": -0.137, "structure_is_from": "the Materials Project"}], "energy_above_that_mixture_meV_per_atom": 80}, "notes_on_the_results": {"notes": ["No lower state came from starting with parallel spins."]}, "run_times": {"relaxation_and_ground_state": ["The learned potential PET-MAD, first guess at the structure, which DFT may not use (8 atoms): 20 s on 4 vCPUs (AMD EPYC).", "r²SCAN single point, 5 runs (8 atoms): from 6 s (72 k-points, spin-polarised) to 13 s (640 k-points) on 4 vCPUs (AMD EPYC), summing to 48 s.", "r²SCAN relaxation (8 atoms, 288 k-points, 6 steps): 7 s on 16 vCPUs (AMD EPYC).", "r²SCAN single point with band energies (8 atoms, 320 k-points, bands at 286 k-points): 11 s on 16 vCPUs (AMD EPYC).", "Together these used 9.3 vCPU-minutes."]}}